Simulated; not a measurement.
{"formula": "SrCo4Ge6", "space_group": "I-42m", "property": "orbital make-up of the electronic states", "method": {"name": "r²SCAN, with Löwdin's projections of the states", "program": "our DFT code", "known_error": "In our tests on 61 crystals, our DFT code and VASP agreed within 0.05 eV on a centre and 1 point on a share nine times in ten, but another choice of orbitals often changes a share by 10 to 60% of itself, and typically moves a centre by 0.1 eV, or by 0.3 for an early metal's d and 0.7 for a metal's p."}, "notes": ["Our DFT code projects the states on free atoms' orbitals, made orthogonal by Löwdin's method, and our own script averages over energy, so counts and shares are approximate.", "A shell's centre is the mean energy of the middle 80% of its filled states, over all its element's atoms, and its marks are the means around their 10% and 90% points. Its count includes its share of the bonds, so a formally empty shell has one too.", "Energies are from the Fermi level, and states are counted down to −12 eV, or −17 for Ge 4s and Ge 4p. A shell may have gaps between its marks, so its centre is a mean and needn't be a level. Weight in a distant band can pull a mark far out, and the centre too.", "Densities of states are of both spins, and are converged to about 5%, except beside narrow peaks and in dips. Those at the Fermi level are averaged over about 0.1 eV, so beside a steep edge they take in its tail.", "The rest of the states lies in shells that aren't named, such as most elements' outer s, or in no orbital, as between the atoms. Most metals' empty p shells aren't projected on, so their neighbours' counts and shares take in part of that weight.", "The empty d shell of Sr is projected on for the shares, and not for the counts.", "The d shell of Sr is wide enough to take in part of the neighbours' states, so its weight at the Fermi level can be too high.", "The remaining notes are on the crystal's structure and ground state.", "r²SCAN puts the magnetic metals Cr, Fe and Co too low in energy beside many of their compounds, so one that has been made can seem unstable, most of all where that element is among its competing phases."], "structure": {"cell": {"a": 6.316, "c": 8.53}, "sites": [["Sr", "2a", 0, 0, 0], ["Co", "8i", 0.1666, 0.1666, 0.4119], ["Ge", "4c", 0, 0.5, 0], ["Ge", "8i", 0.1822, 0.1822, 0.6948]], "relaxed_in": "r²SCAN", "starting_structure": "a calculated one from the Open Quantum Materials Database"}, "values": {"filled_shells": {"Co 3d": {"electrons_per_atom": 8.0, "centre_eV": -2.07, "lower_mark_eV": -4.1, "upper_mark_eV": -1.0}, "Ge 4s": {"electrons_per_atom": 1.5, "centre_eV": -8.97, "lower_mark_eV": -11.4, "upper_mark_eV": -4.3}, "Ge 4p": {"electrons_per_atom": 2.8, "centre_eV": -3.73, "lower_mark_eV": -8.0, "upper_mark_eV": -1.3}}, "states_at_the_fermi_level_per_eV_per_atom": 0.37, "mean_states_per_eV_per_atom_in_ranges_from_the_fermi_level": {"−1.5 to 0 eV": 0.73, "−0.3 to 0 eV": 0.35, "0 to 0.3 eV": 0.41, "0 to 1.5 eV": 0.49}, "shares_at_the_fermi_level_percent": {"Co 3d": 66, "Ge 4p": 27, "Sr 4d": 3, "Ge 4s": 3, "the rest": 2}, "states_at_the_fermi_level_per_eV_per_atom_of_its_element": {"Sr 4d": 0.14, "Co 3d": 0.68, "Ge 4s": 0.017, "Ge 4p": 0.18}}, "ground_state": {"method": "r²SCAN", "program": "our DFT code", "energy_above_hull_meV_per_atom": 55, "magnetic_order": "none"}, "notes_on_the_results": {"notes": ["Within 1.5 eV of the Fermi level the density of states, per eV and atom and averaged over about 0.1 eV, is highest (1.89) at −1.35 eV. It stays above half of that from −2.58 to −1.07 eV, which reaches beyond those 1.5 eV. Within 1.5 eV of the Fermi level it is lowest (0.014) at −0.65 eV."]}, "run_times": {"this_property": ["Our DFT code, r²SCAN single point with density of states, 2 runs (11 atoms, 8×8×8 k-mesh, 15×15×15 k-mesh for the density of states): 44 to 67 s each on 16 vCPUs (AMD EPYC).", "Of these, the runs added for the analysis of the shells (methods run: r²SCAN) used 12 vCPU-minutes.", "Of these, the runs added for the analysis of the Fermi level (methods run: r²SCAN) used 18 vCPU-minutes.", "A calculation may also rest on runs that weren't added for it."]}}